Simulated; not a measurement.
{"formula": "Sr2CuFeO3S", "space_group": "P4/nmm", "property": "phonon spectrum", "method": {"name": "harmonic phonons by finite displacements in r²SCAN", "program": "The DFT code for the forces and phonopy 4.13 for the interpolation, with our own scripts for the force constants and sums", "known_error": "In our tests of r²SCAN on magnetic insulators, mostly with a U, the highest optical frequency at Γ, without any longitudinal shift, was typically 1% from the measured one and at worst 35% (17 crystals), and the entropy, which lacks the spins' part, up to 22% too low (4)."}, "notes": ["The force constants are from frozen waves at 6 distinct wavevectors, on a superlattice that is at least 7 Å across.", "Its magnetic state has less symmetry than its space group, as has any distortion that comes with it, which can split modes, and where it makes two kinds of one named point, the softer is listed.", "The LO–TO splitting is from Born charges and ε∞ found by perturbation theory with PBEsol+U, on the crystal as relaxed in PBEsol+U, with a U of 3.5 eV on Fe, so the longitudinal modes and the highest frequency are less sure than the rest.", "The optical frequencies at Γ are without the shift of the longitudinal modes.", "On a superlattice under 10 Å across the displacements may be off by 5% or more, since it has few of the long waves on which they rest.", "The sums over the modes are given whether or not the crystal survives to each temperature, and leave out anharmonicity, thermal expansion and the spins' part.", "An instability between the calculated wavevectors could be missed, as could a weak one to a uniform strain.", "The Debye temperature is that of a Debye spectrum with the same mean frequency, and can lie far from the usual one, which rests on the sound waves.", "The dispersion's lines are in the reciprocal axes of the conventional cell, and run from Γ up to the wave that doubles the primitive cell. A point with * is interpolated, which is least sure for the lowest branches, and can make a real mode imaginary. At ζ = 0 the longitudinal modes have their shift for that direction. On a superlattice under 10 Å across, a low mode with * can be off by half or more, as one was in our test of HfVGe. The moments make some equivalent directions unlike. Each line is only one of those, and its indices don't say which.", "The remaining notes are on the crystal's structure and ground state.", "r²SCAN can choose the wrong magnetic order, or give one to a crystal that really has none."], "caution": "The crystal's structure or ground state is in some doubt; see the notes after the results.", "values": {"has_imaginary_modes": false, "highest_frequency_cm-1": 669, "optical_frequencies_at_gamma_cm-1": [58, 58, 59, 59, 86, 86, 89, 95, 103, 103, 113, 113, 116, 160, 160, 168, 169, 170, 175, 175, 184, 189, 210, 223, 226, 226, 238, 238, 248, 249, 262, 262, 285, 301, 301, 302, 302, 406, 452, 543, 543, 543, 543, 612, 628], "highest_longitudinal_frequency_at_gamma_cm-1": 668, "frequencies_at_zone_boundary_cm-1": {"Z": [32, 32, 34, 34, 49, 60, 70, 70, 83, 83, 95, 108, 108, 110, 110, 128, 162, 162, 165, 165, 175, 177, 177, 184, 202, 226, 226, 228, 238, 238, 239, 248, 249, 261, 262, 285, 301, 301, 302, 302, 452, 456, 543, 543, 543, 543, 628, 669], "X": [71, 71, 85, 85, 87, 87, 104, 104, 115, 115, 118, 118, 123, 123, 130, 130, 170, 170, 174, 174, 204, 204, 204, 204, 207, 207, 224, 224, 252, 252, 283, 283, 304, 304, 335, 335, 361, 361, 368, 368, 431, 431, 514, 514, 531, 531, 605, 605], "R": [71, 71, 86, 86, 86, 86, 104, 104, 117, 117, 118, 118, 122, 122, 128, 128, 169, 169, 174, 174, 203, 203, 204, 204, 213, 213, 220, 220, 252, 252, 284, 284, 304, 304, 335, 335, 361, 361, 368, 368, 431, 431, 514, 514, 531, 531, 605, 605], "M": [76, 76, 84, 84, 93, 93, 113, 113, 125, 125, 127, 127, 131, 131, 143, 143, 155, 155, 162, 162, 196, 196, 208, 209, 228, 228, 248, 248, 250, 250, 283, 283, 318, 318, 324, 324, 341, 341, 352, 352, 369, 369, 487, 487, 539, 539, 648, 648], "A": [76, 76, 84, 84, 93, 93, 113, 113, 125, 125, 127, 127, 131, 131, 143, 143, 155, 155, 163, 163, 196, 196, 207, 208, 228, 228, 248, 248, 251, 251, 283, 283, 318, 318, 324, 324, 341, 341, 352, 352, 369, 369, 487, 487, 539, 539, 648, 648]}, "dispersion_cm-1": {"(ζ, 0, 0)": {"ζ = 0": [0, 0, 0, 58, 58, 59, 59, 86, 86, 89, 95, 103, 107, 113, 113, 116, 160, 163, 168, 169, 170, 175, 184, 189, 198, 210, 223, 226, 231, 237, 237, 248, 249, 262, 262, 285, 301, 302, 302, 396, 406, 453, 543, 543, 543, 582, 612, 628], "ζ = 1/4*": [54, 68, 68, 76, 79, 81, 90, 93, 94, 97, 110, 111, 112, 123, 136, 139, 148, 156, 169, 173, 181, 189, 198, 199, 207, 208, 228, 228, 238, 253, 258, 260, 268, 277, 300, 304, 331, 332, 379, 392, 398, 420, 525, 531, 531, 564, 613, 616], "ζ = 1/2": [71, 71, 85, 85, 87, 87, 104, 104, 115, 115, 118, 118, 123, 123, 130, 130, 170, 170, 174, 174, 204, 204, 204, 204, 207, 207, 224, 224, 252, 252, 283, 283, 304, 304, 335, 335, 361, 361, 368, 368, 431, 431, 514, 514, 531, 531, 605, 605]}, "(ζ, ζ, 0)": {"ζ = 0": [0, 0, 0, 58, 58, 59, 59, 86, 86, 89, 95, 103, 107, 113, 113, 116, 160, 163, 168, 169, 170, 175, 184, 189, 198, 210, 223, 226, 231, 237, 237, 248, 249, 262, 262, 285, 301, 302, 302, 396, 406, 453, 543, 543, 543, 582, 612, 628], "ζ = 1/4*": [68, 76, 79, 84, 86, 86, 92, 95, 100, 105, 113, 125, 126, 129, 135, 142, 148, 150, 171, 188, 197, 200, 207, 214, 219, 222, 233, 244, 247, 257, 257, 271, 288, 297, 303, 306, 307, 318, 365, 377, 440, 454, 466, 467, 537, 564, 631, 635], "ζ = 1/2": [76, 76, 84, 84, 93, 93, 113, 113, 125, 125, 127, 127, 131, 131, 143, 143, 155, 155, 162, 162, 196, 196, 208, 209, 228, 228, 248, 248, 250, 250, 283, 283, 318, 318, 324, 324, 341, 341, 352, 352, 369, 369, 487, 487, 539, 539, 648, 648]}, "(0, 0, ζ)": {"ζ = 0": [0, 0, 0, 58, 58, 59, 59, 86, 86, 92, 95, 103, 103, 113, 113, 116, 160, 160, 169, 170, 173, 175, 175, 184, 210, 223, 226, 226, 235, 237, 237, 248, 249, 262, 262, 285, 301, 301, 302, 302, 453, 454, 543, 543, 543, 543, 628, 668], "ζ = 1/4*": [17, 17, 28, 47, 47, 67, 67, 79, 84, 84, 95, 105, 105, 112, 112, 123, 161, 161, 167, 168, 174, 176, 176, 184, 206, 226, 226, 226, 237, 238, 238, 248, 249, 261, 262, 285, 301, 301, 301, 301, 452, 455, 543, 543, 543, 543, 628, 669], "ζ = 1/2": [32, 32, 34, 34, 49, 60, 70, 70, 83, 83, 95, 108, 108, 110, 110, 128, 162, 162, 165, 165, 175, 177, 177, 184, 202, 226, 226, 228, 238, 238, 239, 248, 249, 261, 262, 285, 301, 301, 302, 302, 452, 456, 543, 543, 543, 543, 628, 669]}}, "density_of_states": {"bin_width_cm-1": 40, "percent_of_modes": [0, 6, 18, 13, 8, 13, 10, 7, 6, 3, 3, 3, 2, 4, 1, 3, 1]}, "mean_frequency_cm-1": 246, "mean_frequency_by_element_cm-1": {"Sr": 138, "Cu": 93, "Fe": 263, "O": 370, "S": 226}, "debye_temperature_of_the_mean_frequency_K": 472, "widest_gap_cm-1": 20, "branch_groups": [{"branches": 46, "range_cm-1": [0, 585], "kinetic_energy_percent": {"O": 35, "Sr": 26, "Cu": 13, "S": 13, "Fe": 13}}, {"branches": 2, "range_cm-1": [605, 669], "kinetic_energy_percent": {"O": 95}}], "zero_point_energy_meV_per_atom": 45.7, "vibrational_free_energy_meV_per_atom": {"50 K": 45, "100 K": 43, "200 K": 28, "298 K": 5, "600 K": -108, "1000 K": -316}, "vibrational_entropy_J_per_K_mol_atoms": {"50 K": 2.4, "100 K": 8.2, "200 K": 19.1, "298 K": 27.2, "600 K": 43.4, "1000 K": 55.8}, "isochoric_heat_capacity_J_per_K_mol_atoms": {"50 K": 5.2, "100 K": 12.1, "200 K": 18.9, "298 K": 21.7, "600 K": 24.0, "1000 K": 24.6}, "isochoric_specific_heat_at_298_K_J_per_g_K": 0.462, "mean_on_site_force_constant_N_per_m": {"Sr": 112, "Cu": 39, "Fe": 271, "O": 150, "S": 102}, "rms_displacement_along_one_axis_at_298_K_Å": {"Sr": 0.079, "Cu": 0.131, "Fe": 0.067, "O": 0.089, "S": 0.088}, "rms_displacement_along_one_axis_at_0_K_Å": {"Sr": 0.039, "Cu": 0.056, "Fe": 0.038, "O": 0.06, "S": 0.051}, "rms_displacement_by_axis_at_298_K_Å": {"Sr": {"c": 0.076, "perpendicular to c": 0.081}, "Cu": {"c": 0.124, "perpendicular to c": 0.134}, "Fe": {"c": 0.073, "perpendicular to c": 0.064}, "O": {"c": 0.091, "perpendicular to c": 0.087}, "S": {"c": 0.091, "perpendicular to c": 0.086}}}, "structure": {"origin_choice": 2, "cell": {"a": 3.883, "c": 15.69}, "sites": [["Sr", "2c", 0.25, 0.25, 0.1842], ["Sr", "2c", 0.25, 0.25, 0.4118], ["Cu", "2a", 0.75, 0.25, 0], ["Fe", "2c", 0.25, 0.25, 0.6897], ["O", "2c", 0.25, 0.25, 0.5687], ["O", "4f", 0.75, 0.25, 0.2884], ["S", "2c", 0.25, 0.25, 0.9102]], "relaxed_in": "r²SCAN", "starting_structure": "a calculated one from the Materials Project"}, "ground_state": {"method": "r²SCAN", "program": "dft", "energy_above_hull_meV_per_atom": 0, "magnetic_order": "antiferromagnetic"}, "notes_on_the_results": {"notes": ["The zone's boundary is listed only where a wave doubles the cell. The softest mode there has 60% of its kinetic energy on Sr, 20% on Fe and 16% on O, and moves the atoms mostly perpendicular to c.", "The forces are those of its calculated antiferromagnetic order at 0 K.", "The remaining notes are on the crystal's structure and ground state.", "Without a U, the gap in r²SCAN of a compound with moments on an open d shell can be several times too narrow."]}, "run_times": {"this_property": ["r²SCAN single point, 65 runs (spin-polarised): from 64 s (32 atoms, 128 k-points) to 7.0 min (64 atoms, 64 k-points) on 16 vCPUs (AMD EPYC), summing to 4.9 h.", "PBEsol+U single point (32 atoms, 18 k-points, spin-polarised): 28 s on 4 vCPUs (AMD EPYC).", "PBEsol+U single point (32 atoms, 100 k-points, spin-polarised): 29 s on 16 vCPUs (AMD EPYC).", "PBEsol+U relaxation (32 atoms, 36 k-points, spin-polarised, 6 steps): 37 s on 16 vCPUs (AMD EPYC).", "PBEsol+U single point with band energies, 2 runs (32 atoms, 100 k-points, spin-polarised): 36 s (bands at 8 k-points) and 46 s (bands at 38 k-points) on 16 vCPUs (AMD EPYC).", "PBEsol+U DFPT permittivity and Born charges with their ground state (32 atoms, 50 k-points, 144-point k-mesh for the field's response in a reduced basis, spin-polarised): 16 min on 32 vCPUs (AMD EPYC).", "phonopy, phonon spectrum and thermal properties from given force constants (16 atoms): 3 s on 4 vCPUs (AMD EPYC).", "phonopy, phonon density of states from given force constants (16 atoms): 2 s on 4 vCPUs (AMD EPYC).", "phonopy, phonon dispersion from given force constants (16 atoms): 2 s on 4 vCPUs (AMD EPYC).", "Together these used 88 vCPU-hours."]}}